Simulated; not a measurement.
{"formula": "C2H8Cl3CuN", "space_group": "C2/c", "property": "orbital make-up of the electronic states", "method": {"name": "r²SCAN+rVV10, with Löwdin's projections of the states", "program": "our DFT code", "known_error": "In our tests on 61 crystals, our DFT code and VASP agreed within 0.05 eV on a centre and 1 point on a share nine times in ten, but another choice of orbitals often changes a share by 10 to 60% of itself, and typically moves a centre by 0.1 eV, or by 0.3 for an early metal's d and 0.7 for a metal's p."}, "notes": ["Our DFT code projects the states on free atoms' orbitals, made orthogonal by Löwdin's method, and our own script averages over energy, so counts and shares are approximate.", "A shell's centre is the mean energy of the middle 80% of its filled states, over all its element's atoms, and its marks are the means around their 10% and 90% points. Its count includes its share of the bonds, so a formally empty shell has one too.", "Energies are from the valence-band top, and states are counted down to −12 eV. A shell may have gaps between its marks, so its centre is a mean and needn't be a level. Weight in a distant band can pull a mark far out, and the centre too.", "The shares of the highest filled and the lowest empty state are means over any states that are degenerate with them. Those within 0.3 eV can differ, since a flatter band nearby can outweigh that state.", "The rest of the states lies in shells that aren't named, such as most elements' outer s, or in no orbital, as between the atoms. Most metals' empty p shells aren't projected on, so their neighbours' counts and shares take in part of that weight.", "The remaining notes are on the crystal's structure and ground state.", "r²SCAN binds monovalent Cu in halides too weakly against divalent Cu and the metal, by 0.3 to 0.5 eV for each Cu atom in our tests against measurement. So it makes the real CuCl, CuBr and CuI unstable, and halides with less Cu too stable.", "Without a U, the gap in r²SCAN+rVV10 of a compound with moments on an open d shell can be several times too narrow.", "r²SCAN+rVV10 can choose the wrong magnetic order, or give one to a crystal that really has none."], "caution": "Some of these results are doubtful; see the notes after them.", "structure": {"cell": {"a": 17.649, "b": 8.186, "c": 11.769, "beta": 125.47}, "sites": [["N", "8f", 0.1406, 0.0265, 0.2639], ["H", "8f", 0.0829, 0.0232, 0.1619], ["H", "8f", 0.0981, 0.1733, 0.8271], ["H", "8f", 0.1239, 0.1043, 0.3154], ["H", "8f", 0.1634, 0.2244, 0.7608], ["H", "8f", 0.1999, 0.2088, 0.2148], ["H", "8f", 0.2221, 0.3887, 0.6206], ["H", "8f", 0.2204, 0.1346, 0.9309], ["H", "8f", 0.2404, 0.007, 0.2208], ["Cu", "8f", 0.0347, 0.3803, 0.4208], ["C", "8f", 0.1569, 0.1389, 0.8253], ["C", "8f", 0.221, 0.0931, 0.2703], ["Cl", "8f", 0.0477, 0.3495, 0.9835], ["Cl", "8f", 0.075, 0.113, 0.4604], ["Cl", "8f", 0.1195, 0.4196, 0.3328]], "relaxed_in": "r²SCAN+rVV10", "starting_structure": "a calculated one from the Materials Project"}, "values": {"filled_shells": {"N 2p": {"electrons_per_atom": 3.4, "centre_eV": -7.44, "lower_mark_eV": -10.0, "upper_mark_eV": -4.1}, "H 1s": {"electrons_per_atom": 0.6, "centre_eV": -5.58, "lower_mark_eV": -10.3, "upper_mark_eV": -4.0}, "Cu 3d": {"electrons_per_atom": 9.4, "centre_eV": -2.02, "lower_mark_eV": -3.8, "upper_mark_eV": -0.5}, "C 2p": {"electrons_per_atom": 3.1, "centre_eV": -5.19, "lower_mark_eV": -8.0, "upper_mark_eV": -3.9}, "Cl 3p": {"electrons_per_atom": 5.6, "centre_eV": -2.07, "lower_mark_eV": -4.1, "upper_mark_eV": -0.5}}, "shares_within_0.3_eV_of_the_valence_band_top_percent": {"Cl 3p": 63, "Cu 3d": 35, "the rest": 2}, "shares_within_0.3_eV_of_the_conduction_band_bottom_percent": {"Cu 3d": 52, "Cl 3p": 45, "the rest": 3}, "shares_of_the_highest_filled_state_percent": {"Cl 3p": 74, "Cu 3d": 24, "the rest": 1}, "shares_of_the_lowest_empty_state_percent": {"Cu 3d": 54, "Cl 3p": 42, "the rest": 3}}, "ground_state": {"method": "r²SCAN+rVV10", "program": "our DFT code", "energy_above_hull_meV_per_atom": 62, "magnetic_order": "antiferromagnetic"}, "notes_on_the_results": {"notes": ["What a shell has below the lowest energy that is counted, as in the 2s bands of N, O and F, is left out, so its count can be short. That limit may run through a band here, so the marks and centres of N 2p and H 1s may depend on it."]}, "run_times": {"this_property": ["Our DFT code, r²SCAN+rVV10 single point with density of states (120 atoms, 3×3×3 k-mesh, 168-point k-mesh for the density of states, spin-polarised): 22 min on 16 vCPUs (AMD EPYC)."]}}